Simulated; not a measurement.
{"formula": "Ni(NH3)2Br2", "space_group": "C2/m", "property": "magnetic ground state among collinear orders", "method": {"name": "r²SCAN+U+rVV10 (U = 2.4 eV on Ni)", "program": "dft", "known_error": "On oxides and halides with a U in our tests, it told rightly whether a magnet has a net moment or is an antiferromagnet in 158 of 184, missed measured ordered moments by 0.3 μB on average, and gave an order to 10 of 11 that really have none. Its competing phases and elements may have used any of our builds. Put on one zero, their energies agreed within 0.13 meV per atom in nine of ten, but about one magnetic run in fifty ended in another state."}, "notes": ["The moments are spins alone, and a site's is that within a sphere whose radius is about 0.4 of its atom's shortest bond.", "In our tests on oxides of divalent Mn or Ni, the gap in r²SCAN with a U was mostly too narrow, by up to 1.8 eV."], "caution": "Some of these results are doubtful; see the notes after them.", "structure": {"cell": {"a": 8.286, "b": 8.116, "c": 3.833, "beta": 91.07}, "sites": [["Ni", "2a", 0, 0, 0], ["N", "4i", 0.2452, 0, 0.0048], ["H", "4i", 0.2922, 0, 0.7617], ["H", "8j", 0.207, 0.3995, 0.8709], ["Br", "4h", 0, 0.2238, 0.5]], "relaxed_in": "r²SCAN+U+rVV10 (U = 2.4 eV on Ni)", "starting_structure": "a calculated one from the Alexandria database"}, "values": {"magnetic_order": "antiferromagnetic", "kind_of_order_is_decided_in_this_method": true, "net_moment_μB_per_formula_unit": 0.0, "site_moments_μB": {"Ni": [1.62, -1.62], "Br": [0.09, -0.09]}, "list_of_orders": [{"order": "the ground state's order (spins opposed in none of the Ni–Ni pairs at 3.83 Å and all at 5.80 Å)", "energy_meV_per_magnetic_atom": -4.2}, {"order": "spins opposed in none of the Ni–Ni pairs at 3.83 Å and half at 5.80 Å", "energy_meV_per_magnetic_atom": -2.5}, {"order": "parallel spins", "energy_meV_per_magnetic_atom": 0}, {"order": "spins opposed in all of the Ni–Ni pairs at 3.83 Å and none at 5.80 Å", "energy_meV_per_magnetic_atom": 2.1}]}, "ground_state": {"method": "r²SCAN+U+rVV10", "program": "dft", "energy_above_hull_meV_per_atom": 0}, "notes_on_the_results": {"notes": ["By their coarse meshes of k-points, the list's energies can be several meV off.", "The lowest calculated mixture of competing phases rests on the fitted energy of Ni, with which that metal's compounds are usually off by 0.1 eV for each of its atoms, and seldom by over 0.3. Alloys and other metal-rich compounds of Ni are left out in r²SCAN+U+rVV10, and one of them might lower the mixture.", "Spins are parallel out to 3.83 Å, and opposed in all of the Ni–Ni pairs at 5.80 Å and in all at 6.91 Å. The spins form alternating (100) layers, 4.1 Å apart.", "This is the lowest state found from seven collinear starts. The list's distances and energies, per Ni, are from rougher runs with fewer k-points, on the structure relaxed from parallel spins. With the two compared states relaxed and with the full k-points, this state lies 4.3 meV per Ni below parallel spins. The list leaves out further states, from +4.1 up."]}}